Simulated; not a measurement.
{"material": "amorphous Al₀.₇Y₀.₃O₁.₅ on 4H-SiC", "family": "amorphous insulators on GaN and silicon carbide", "design": {"channel": "4H-SiC", "host": "Al", "guest": "Y", "share": 0.3, "nitrogen": 0}, "what": "one periodic stack of amorphous Al₀.₇Y₀.₃O₁.₅ and 4H-SiC(0001), with two interfaces", "formula": "Al31Y13C120H24O78Si120", "method": "Quenched from the melt with the learned potential PET-MAD, and partly relaxed in r²SCAN with the channel's inner planes held. The barriers use this stack's line-up, HSE06 edges for the channel, and dielectric-dependent PBE0 edges for the vibrating glass. The channel is two mirrored halves, whose backs are capped with hydrogen and face each other across a gap.", "check_against_measurements": {"summary": "Barriers for holes were compared with 18 photoemission values from three groups, mostly of simple oxides on GaN. A change of insulator within one group's values was 0.63 eV off, against 1.03 eV for predicting no change, but among the metal oxides alone it was hardly better than predicting no change. Barriers for electrons failed the same check (1.6 eV off, no better than no change), and oxynitrides, the interface's own dipole and the other properties are unchecked.", "properties": {"barrier for holes": {"bar": "missed, with an error in a change of 0.63 eV, where 0.5 was allowed and predicting no change gives 1.03", "least_change_taken_as_resolved": "0.65 eV"}}, "failed": {"barrier for electrons": "an error in a change of 1.63 eV, against a bar of 0.50 and 1.60 for predicting no change"}}, "known_limit": "Against 12 measured cases on GaN and SiC, ten of this method's conduction edges were within about 0.8 eV, as often high as low. MgO's was about 3 eV too low, and that of an oxide of Al and Ti 1.5 eV too high. So a change in the barrier for electrons between insulators was no better than predicting none.", "caveats": ["By our own rule, a cell is partly crystallised if its cations' strongest Bragg peak is over half a perfect crystal's. Glassy ones have 0.15 to 0.4 of it, and some lie between.", "The hybrid's gaps of these glasses can miss those of real films by about 2 eV either way. Silica's is 9.9 eV against a measured 8.9 (Afanas'ev and Stesmans, 2000), and MgO's barriers on GaN are 2.3 eV for holes and 0.1 for electrons, against a measured 1.2 and 2.8 (Supardan and colleagues, 2019)."], "against_photoemission": "This very pair wasn't compared. In the check's Al₂O₃ on 4H-SiC, the insulator's conduction edge over the channel's valence edge is 0.82 eV below one group's measured value, and the barrier for holes is 0.71 eV above one group's measured value. This design may miss by another amount.", "quench_ps": 13.8, "partly_crystallised": false, "strongest_bragg_peak_of_the_cations": 0.194, "barriers_ev": {"electrons": 0.882, "holes": 2.561}, "r2scan_gap_at_one_k_point_ev": 3.034, "largest_force_left_ev_angstrom": 0.066, "structure_from_learned_potential": {"lattice_angstrom": [[9.228, 5.328, 0.0], [-9.228, 5.328, 0.0], [0.0, 0.0, 45.197]], "sites_fractional": [["Si", 0.0095, 0.5053, 0.608], ["Si", 0.1734, 0.8374, 0.6061], ["Si", 0.0032, 0.0015, 0.6042], ["Si", 0.1691, 0.3352, 0.6067], ["Si", 0.3372, 0.6716, 0.6067], ["Si", 0.3351, 0.175, 0.6065], ["Si", 0.5033, 0.5041, 0.6062], ["Si", 0.6713, 0.839, 0.606], ["Si", 0.5019, 0.0015, 0.6066], ["Si", 0.6717, 0.339, 0.6074], ["Si", 0.8274, 0.6647, 0.6049], ["Si", 0.8432, 0.1701, 0.609], ["C", 0.1709, 0.67, 0.5924], ["C", 0.337, 0.0066, 0.5928], ["C", 0.1688, 0.1703, 0.5917], ["C", 0.3348, 0.5025, 0.5934], ["C", 0.5025, 0.8363, 0.5925], ["C", 0.5049, 0.3373, 0.5924], ["C", 0.6662, 0.6701, 0.5914], ["C", 0.8374, 0.0046, 0.5921], ["C", 0.6726, 0.1697, 0.595], ["C", 0.839, 0.5023, 0.5933], ["C", 0.001, 0.8319, 0.5929], ["C", 0.0038, 0.337, 0.5933], ["Si", 0.1671, 0.6668, 0.5507], ["Si", 0.334, 0.0013, 0.5508], ["Si", 0.1671, 0.1677, 0.5503], ["Si", 0.3333, 0.5004, 0.551], ["Si", 0.5001, 0.8336, 0.5507], ["Si", 0.501, 0.3338, 0.5508], ["Si", 0.6662, 0.6671, 0.5502], ["Si", 0.8338, 0.0013, 0.5506], ["Si", 0.668, 0.1672, 0.5516], ["Si", 0.8345, 0.5, 0.551], ["Si", 0.0001, 0.8327, 0.5506], ["Si", 0.0004, 0.3338, 0.5512], ["C", 0.1667, 0.5, 0.5368], ["C", 0.3333, 0.8333, 0.5368], ["C", 0.1667, 1.0, 0.5368], ["C", 0.3333, 0.3333, 0.5368], ["C", 0.5, 0.6667, 0.5368], ["C", 0.5, 0.1667, 0.5368], ["C", 0.6667, 0.5, 0.5368], ["C", 0.8333, 0.8333, 0.5368], ["C", 0.6667, 1.0, 0.5368], ["C", 0.8333, 0.3333, 0.5368], ["C", 0.0, 0.6667, 0.5368], ["C", 0.0, 0.1667, 0.5368], ["Si", 0.1667, 0.5, 0.4949], ["Si", 0.3333, 0.8333, 0.4949], ["Si", 0.1667, 1.0, 0.4949], ["Si", 0.3333, 0.3333, 0.4949], ["Si", 0.5, 0.6667, 0.4949], ["Si", 0.5, 0.1667, 0.4949], ["Si", 0.6667, 0.5, 0.4949], ["Si", 0.8333, 0.8333, 0.4949], ["Si", 0.6667, 1.0, 0.4949], ["Si", 0.8333, 0.3333, 0.4949], ["Si", 0.0, 0.6667, 0.4949], ["Si", 0.0, 0.1667, 0.4949], ["C", 0.1667, 0.6667, 0.481], ["C", 0.3333, 0.0, 0.481], ["C", 0.1667, 0.1667, 0.481], ["C", 0.3333, 0.5, 0.481], ["C", 0.5, 0.8333, 0.481], ["C", 0.5, 0.3333, 0.481], ["C", 0.6667, 0.6667, 0.481], ["C", 0.8333, 0.0, 0.481], ["C", 0.6667, 0.1667, 0.481], ["C", 0.8333, 0.5, 0.481], ["C", 0.0, 0.8333, 0.481], ["C", 0.0, 0.3333, 0.481], ["Si", 0.1667, 0.6667, 0.4392], ["Si", 0.3333, 0.0, 0.4392], ["Si", 0.1667, 0.1667, 0.4392], ["Si", 0.3333, 0.5, 0.4392], ["Si", 0.5, 0.8333, 0.4392], ["Si", 0.5, 0.3333, 0.4392], ["Si", 0.6667, 0.6667, 0.4392], ["Si", 0.8333, 0.0, 0.4392], ["Si", 0.6667, 0.1667, 0.4392], ["Si", 0.8333, 0.5, 0.4392], ["Si", 0.0, 0.8333, 0.4392], ["Si", 0.0, 0.3333, 0.4392], ["C", 1.0, 0.5, 0.4254], ["C", 0.1667, 0.8333, 0.4254], ["C", 0.0, 0.0, 0.4254], ["C", 0.1667, 0.3333, 0.4254], ["C", 0.3333, 0.6667, 0.4254], ["C", 0.3333, 0.1667, 0.4254], ["C", 0.5, 0.5, 0.4254], ["C", 0.6667, 0.8333, 0.4254], ["C", 0.5, 1.0, 0.4254], ["C", 0.6667, 0.3333, 0.4254], ["C", 0.8333, 0.6667, 0.4254], ["C", 0.8333, 0.1667, 0.4254], ["Si", 1.0, 0.5, 0.3835], ["Si", 0.1667, 0.8333, 0.3835], ["Si", 0.0, 0.0, 0.3835], ["Si", 0.1667, 0.3333, 0.3835], ["Si", 0.3333, 0.6667, 0.3835], ["Si", 0.3333, 0.1667, 0.3835], ["Si", 0.5, 0.5, 0.3835], ["Si", 0.6667, 0.8333, 0.3835], ["Si", 0.5, 1.0, 0.3835], ["Si", 0.6667, 0.3333, 0.3835], ["Si", 0.8333, 0.6667, 0.3835], ["Si", 0.8333, 0.1667, 0.3835], ["C", 0.1667, 0.6667, 0.3695], ["C", 0.3333, 0.0, 0.3695], ["C", 0.1667, 0.1667, 0.3695], ["C", 0.3333, 0.5, 0.3695], ["C", 0.5, 0.8333, 0.3695], ["C", 0.5, 0.3333, 0.3695], ["C", 0.6667, 0.6667, 0.3695], ["C", 0.8333, 0.0, 0.3695], ["C", 0.6667, 0.1667, 0.3695], ["C", 0.8333, 0.5, 0.3695], ["C", 0.0, 0.8333, 0.3695], ["C", 0.0, 0.3333, 0.3695], ["H", 0.1667, 0.6667, 0.3459], ["H", 0.3333, 0.0, 0.3459], ["H", 0.1667, 0.1667, 0.3459], ["H", 0.3333, 0.5, 0.3459], ["H", 0.5, 0.8333, 0.3459], ["H", 0.5, 0.3333, 0.3459], ["H", 0.6667, 0.6667, 0.3459], ["H", 0.8333, 0.0, 0.3459], ["H", 0.6667, 0.1667, 0.3459], ["H", 0.8333, 0.5, 0.3459], ["H", 0.0, 0.8333, 0.3459], ["H", 0.0, 0.3333, 0.3459], ["Si", 0.0023, 0.5008, 0.9984], ["Si", 0.166, 0.8388, 0.0008], ["Si", 0.9991, 0.0016, 0.9999], ["Si", 0.1661, 0.335, 0.9999], ["Si", 0.3348, 0.6701, 0.9999], ["Si", 0.3328, 0.1741, 0.9992], ["Si", 0.5037, 0.5081, 0.9995], ["Si", 0.6688, 0.8359, 0.0008], ["Si", 0.4977, 0.0028, 0.9989], ["Si", 0.6682, 0.3415, 0.999], ["Si", 0.8367, 0.6725, 0.0013], ["Si", 0.8361, 0.1727, 0.9997], ["C", 0.1679, 0.6698, 0.0129], ["C", 0.3352, 0.0068, 0.0134], ["C", 0.1661, 0.1691, 0.0137], ["C", 0.3333, 0.5027, 0.0131], ["C", 0.5008, 0.8375, 0.0134], ["C", 0.5003, 0.3387, 0.0132], ["C", 0.6678, 0.6707, 0.0149], ["C", 0.8335, 0.0039, 0.0134], ["C", 0.6664, 0.17, 0.0121], ["C", 0.8366, 0.5029, 0.0135], ["C", 0.0018, 0.8391, 0.015], ["C", 0.0011, 0.3356, 0.0141], ["Si", 0.1666, 0.6667, 0.0553], ["Si", 0.334, 0.0016, 0.0555], ["Si", 0.1667, 0.1669, 0.0556], ["Si", 0.3332, 0.5004, 0.0554], ["Si", 0.4999, 0.8342, 0.0556], ["Si", 0.5, 0.3344, 0.0553], ["Si", 0.6666, 0.6671, 0.0561], ["Si", 0.8335, 0.0007, 0.0556], ["Si", 0.6664, 0.1672, 0.0551], ["Si", 0.834, 0.5001, 0.0553], ["Si", 0.0004, 0.8346, 0.0561], ["Si", 0.0001, 0.3336, 0.0557], ["C", 0.1667, 0.5, 0.0695], ["C", 0.3333, 0.8333, 0.0695], ["C", 0.1667, 1.0, 0.0695], ["C", 0.3333, 0.3333, 0.0695], ["C", 0.5, 0.6667, 0.0695], ["C", 0.5, 0.1667, 0.0695], ["C", 0.6667, 0.5, 0.0695], ["C", 0.8333, 0.8333, 0.0695], ["C", 0.6667, 1.0, 0.0695], ["C", 0.8333, 0.3333, 0.0695], ["C", 0.0, 0.6667, 0.0695], ["C", 0.0, 0.1667, 0.0695], ["Si", 0.1667, 0.5, 0.1114], ["Si", 0.3333, 0.8333, 0.1114], ["Si", 0.1667, 1.0, 0.1114], ["Si", 0.3333, 0.3333, 0.1114], ["Si", 0.5, 0.6667, 0.1114], ["Si", 0.5, 0.1667, 0.1114], ["Si", 0.6667, 0.5, 0.1114], ["Si", 0.8333, 0.8333, 0.1114], ["Si", 0.6667, 1.0, 0.1114], ["Si", 0.8333, 0.3333, 0.1114], ["Si", 0.0, 0.6667, 0.1114], ["Si", 0.0, 0.1667, 0.1114], ["C", 0.1667, 0.6667, 0.1254], ["C", 0.3333, 0.0, 0.1254], ["C", 0.1667, 0.1667, 0.1254], ["C", 0.3333, 0.5, 0.1254], ["C", 0.5, 0.8333, 0.1254], ["C", 0.5, 0.3333, 0.1254], ["C", 0.6667, 0.6667, 0.1254], ["C", 0.8333, 0.0, 0.1254], ["C", 0.6667, 0.1667, 0.1254], ["C", 0.8333, 0.5, 0.1254], ["C", 0.0, 0.8333, 0.1254], ["C", 0.0, 0.3333, 0.1254], ["Si", 0.1667, 0.6667, 0.1671], ["Si", 0.3333, 0.0, 0.1671], ["Si", 0.1667, 0.1667, 0.1671], ["Si", 0.3333, 0.5, 0.1671], ["Si", 0.5, 0.8333, 0.1671], ["Si", 0.5, 0.3333, 0.1671], ["Si", 0.6667, 0.6667, 0.1671], ["Si", 0.8333, 0.0, 0.1671], ["Si", 0.6667, 0.1667, 0.1671], ["Si", 0.8333, 0.5, 0.1671], ["Si", 0.0, 0.8333, 0.1671], ["Si", 0.0, 0.3333, 0.1671], ["C", 1.0, 0.5, 0.1809], ["C", 0.1667, 0.8333, 0.1809], ["C", 0.0, 0.0, 0.1809], ["C", 0.1667, 0.3333, 0.1809], ["C", 0.3333, 0.6667, 0.1809], ["C", 0.3333, 0.1667, 0.1809], ["C", 0.5, 0.5, 0.1809], ["C", 0.6667, 0.8333, 0.1809], ["C", 0.5, 1.0, 0.1809], ["C", 0.6667, 0.3333, 0.1809], ["C", 0.8333, 0.6667, 0.1809], ["C", 0.8333, 0.1667, 0.1809], ["Si", 1.0, 0.5, 0.2228], ["Si", 0.1667, 0.8333, 0.2228], ["Si", 0.0, 0.0, 0.2228], ["Si", 0.1667, 0.3333, 0.2228], ["Si", 0.3333, 0.6667, 0.2228], ["Si", 0.3333, 0.1667, 0.2228], ["Si", 0.5, 0.5, 0.2228], ["Si", 0.6667, 0.8333, 0.2228], ["Si", 0.5, 1.0, 0.2228], ["Si", 0.6667, 0.3333, 0.2228], ["Si", 0.8333, 0.6667, 0.2228], ["Si", 0.8333, 0.1667, 0.2228], ["C", 0.1667, 0.6667, 0.2368], ["C", 0.3333, 0.0, 0.2368], ["C", 0.1667, 0.1667, 0.2368], ["C", 0.3333, 0.5, 0.2368], ["C", 0.5, 0.8333, 0.2368], ["C", 0.5, 0.3333, 0.2368], ["C", 0.6667, 0.6667, 0.2368], ["C", 0.8333, 0.0, 0.2368], ["C", 0.6667, 0.1667, 0.2368], ["C", 0.8333, 0.5, 0.2368], ["C", 0.0, 0.8333, 0.2368], ["C", 0.0, 0.3333, 0.2368], ["H", 0.1667, 0.6667, 0.2605], ["H", 0.3333, 0.0, 0.2605], ["H", 0.1667, 0.1667, 0.2605], ["H", 0.3333, 0.5, 0.2605], ["H", 0.5, 0.8333, 0.2605], ["H", 0.5, 0.3333, 0.2605], ["H", 0.6667, 0.6667, 0.2605], ["H", 0.8333, 0.0, 0.2605], ["H", 0.6667, 0.1667, 0.2605], ["H", 0.8333, 0.5, 0.2605], ["H", 0.0, 0.8333, 0.2605], ["H", 0.0, 0.3333, 0.2605], ["O", 0.1809, 0.8399, 0.6423], ["Al", 0.0548, 0.4725, 0.7385], ["O", 0.6997, 0.74, 0.85], ["O", 0.6426, 0.9187, 0.7601], ["O", 0.5953, 0.6593, 0.7915], ["O", 0.6717, 0.3679, 0.9048], ["O", 0.3412, 0.499, 0.8296], ["O", 0.6779, 0.351, 0.6442], ["O", 0.5526, 0.1906, 0.7595], ["O", 0.8493, 0.1829, 0.9626], ["O", 0.6701, 0.4981, 0.7555], ["O", 0.9829, 0.401, 0.9042], ["O", 0.8655, 0.6778, 0.8064], ["Al", 0.1473, 0.1512, 0.943], ["Y", 0.0867, 0.2873, 0.8734], ["Al", 0.2508, 0.5937, 0.8228], ["O", 0.4097, 0.1774, 0.8235], ["O", 0.6793, 0.8517, 0.6413], ["Al", 0.2269, 0.7634, 0.7754], ["O", 0.053, 0.4319, 0.7001], ["O", 0.1546, 0.3204, 0.9629], ["Y", 0.5076, 0.1873, 0.9318], ["O", 0.9957, 0.3202, 0.8288], ["O", 0.4895, 0.9919, 0.643], ["Al", 0.1853, 0.5407, 0.6716], ["Al", 0.7704, 0.9257, 0.8445], ["Al", 0.6511, 0.5363, 0.6695], ["Y", 0.4895, 0.6882, 0.8734], ["O", 0.8033, 0.6551, 0.6411], ["O", 0.4407, 0.06, 0.8889], ["O", 0.1504, 0.1778, 0.6894], ["Al", 0.7962, 0.3341, 0.8862], ["Al", 0.0415, 0.7551, 0.8187], ["O", 0.5712, 0.4465, 0.8301], ["Al", 0.4752, 0.6431, 0.704], ["O", 0.3387, 0.9055, 0.75], ["O", 0.1687, 0.8729, 0.793], ["Y", 0.884, 0.6736, 0.7392], ["O", 0.9516, 0.7203, 0.9119], ["Al", 0.0497, 0.0307, 0.7191], ["O", 0.3214, 0.1838, 0.9622], ["Al", 0.5138, 0.7473, 0.7738], ["O", 0.2338, 0.8061, 0.9154], ["Al", 0.3521, 0.3367, 0.8254], ["O", 0.9988, 0.0093, 0.9633], ["O", 0.5029, 0.8155, 0.9177], ["Y", 0.3253, 0.1051, 0.7766], ["Al", 0.1635, 0.2728, 0.7694], ["O", 0.0088, 0.0008, 0.6405], ["Al", 0.7034, 0.8623, 0.6787], ["O", 0.3765, 0.3524, 0.7795], ["Al", 0.5939, 0.0615, 0.8751], ["Y", 0.4897, 0.1776, 0.6721], ["O", 0.8206, 0.9661, 0.8077], ["Al", 0.3816, 0.8421, 0.6678], ["O", 0.1627, 0.4333, 0.7606], ["O", 0.5296, 0.8342, 0.6936], ["O", 0.2758, 0.2675, 0.8638], ["O", 0.3758, 0.9721, 0.6956], ["Al", 0.3702, 0.8299, 0.9394], ["O", 0.3561, 0.6828, 0.9627], ["O", 0.6743, 0.222, 0.8538], ["O", 0.1755, 0.1368, 0.7474], ["Y", 0.5611, 0.0292, 0.7298], ["Al", 0.9758, 0.1528, 0.8139], ["O", 0.3315, 0.6804, 0.6432], ["Al", 0.0073, 0.1393, 0.6634], ["O", 0.8435, 0.6863, 0.9665], ["O", 0.8732, 0.1761, 0.6454], ["O", 0.4724, 0.6234, 0.7429], ["O", 0.0273, 0.1908, 0.919], ["O", 0.6488, 0.6815, 0.6908], ["Al", 0.5188, 0.5101, 0.7652], ["O", 0.1624, 0.2044, 0.8083], ["O", 0.0291, 0.5072, 0.6447], ["Y", 0.0784, 0.6475, 0.8841], ["O", 0.6135, 0.9237, 0.8587], ["Al", 0.8289, 0.9778, 0.7687], ["O", 0.3336, 0.1969, 0.6424], ["O", 0.0832, 0.8746, 0.7111], ["O", 0.6659, 0.8349, 0.9638], ["O", 0.8307, 0.5828, 0.6925], ["Y", 0.7325, 0.5662, 0.9291], ["Al", 0.1046, 0.8542, 0.9304], ["Y", 0.8494, 0.3864, 0.6813], ["O", 0.7529, 0.359, 0.8025], ["O", 0.9367, 0.0762, 0.8555], ["O", 0.1678, 0.3262, 0.6439], ["O", 0.6598, 0.348, 0.9631], ["Al", 0.71, 0.358, 0.764], ["O", 0.3256, 0.5042, 0.686], ["Al", 0.5186, 0.6826, 0.9433], ["O", 0.1097, 0.6686, 0.7446], ["Y", 0.9946, 0.8083, 0.6656], ["O", 0.1041, 0.8277, 0.8533], ["O", 0.5047, 0.5022, 0.6421], ["Y", 0.2546, 0.0517, 0.868], ["Al", 0.9198, 0.4312, 0.8228], ["O", 0.2621, 0.644, 0.8607], ["O", 0.58, 0.6313, 0.911], ["O", 0.8695, 0.4235, 0.7435], ["Al", 0.6945, 0.6305, 0.8205], ["O", 0.7259, 0.1428, 0.9037], ["O", 0.0845, 0.6022, 0.8107], ["Al", 0.602, 0.2976, 0.8291], ["O", 0.5133, 0.5329, 0.9636], ["O", 0.0109, 0.4818, 0.9629], ["Al", 0.0061, 0.3376, 0.9418], ["O", 0.2311, 0.7093, 0.6904], ["Y", 0.7915, 0.0112, 0.9303], ["Al", 0.2261, 0.83, 0.7171], ["O", 0.8979, 0.896, 0.7452], ["O", 0.6716, 0.1942, 0.6981], ["O", 0.9571, 0.1645, 0.7729], ["O", 0.4945, 0.3752, 0.6879], ["O", 0.8853, 0.9877, 0.6903], ["O", 0.8899, 0.4792, 0.8582], ["O", 0.356, 0.7247, 0.7928], ["Al", 0.3222, 0.3415, 0.6697], ["O", 0.1718, 0.8481, 0.9654], ["O", 0.1741, 0.037, 0.916], ["O", 0.4827, 0.9955, 0.9612]]}, "structure_after_r2scan": {"lattice_angstrom": [[9.228, 5.328, 0.0], [-9.228, 5.328, 0.0], [0.0, 0.0, 45.197]], "sites_fractional": [["Si", 0.0052, 0.4993, 0.6076], ["Si", 0.17, 0.8328, 0.6051], ["Si", 0.0007, 0.9967, 0.6044], ["Si", 0.1665, 0.3307, 0.6068], ["Si", 0.3335, 0.6659, 0.6062], ["Si", 0.3323, 0.1703, 0.6064], ["Si", 0.5002, 0.4989, 0.6063], ["Si", 0.6681, 0.834, 0.6067], ["Si", 0.4977, 0.9962, 0.6067], ["Si", 0.667, 0.3338, 0.6077], ["Si", 0.8239, 0.6592, 0.6049], ["Si", 0.8407, 0.1649, 0.6092], ["C", 0.1675, 0.6656, 0.5921], ["C", 0.334, 0.0025, 0.5925], ["C", 0.166, 0.166, 0.5919], ["C", 0.3324, 0.4982, 0.5933], ["C", 0.5002, 0.8321, 0.5926], ["C", 0.5019, 0.333, 0.5923], ["C", 0.6636, 0.6662, 0.5916], ["C", 0.8347, 0.9997, 0.5924], ["C", 0.6695, 0.1652, 0.5955], ["C", 0.8352, 0.4972, 0.5933], ["C", 0.9983, 0.8275, 0.5929], ["C", 0.0012, 0.3322, 0.5932], ["Si", 0.1665, 0.666, 0.5505], ["Si", 0.3336, 0.0008, 0.5507], ["Si", 0.1667, 0.1671, 0.5504], ["Si", 0.3329, 0.4996, 0.551], ["Si", 0.4999, 0.8329, 0.5508], ["Si", 0.5006, 0.3331, 0.5508], ["Si", 0.6656, 0.6666, 0.5504], ["Si", 0.8334, 0.0005, 0.5508], ["Si", 0.6676, 0.1665, 0.5518], ["Si", 0.8337, 0.499, 0.551], ["Si", 0.9995, 0.8318, 0.5505], ["Si", 0.0, 0.3328, 0.5512], ["C", 0.1667, 0.5, 0.5368], ["C", 0.3333, 0.8333, 0.5368], ["C", 0.1667, 1.0, 0.5368], ["C", 0.3333, 0.3333, 0.5368], ["C", 0.5, 0.6667, 0.5368], ["C", 0.5, 0.1667, 0.5368], ["C", 0.6667, 0.5, 0.5368], ["C", 0.8333, 0.8333, 0.5368], ["C", 0.6667, 1.0, 0.5368], ["C", 0.8333, 0.3333, 0.5368], ["C", 0.0, 0.6667, 0.5368], ["C", 0.0, 0.1667, 0.5368], ["Si", 0.1667, 0.5, 0.4949], ["Si", 0.3333, 0.8333, 0.4949], ["Si", 0.1667, 1.0, 0.4949], ["Si", 0.3333, 0.3333, 0.4949], ["Si", 0.5, 0.6667, 0.4949], ["Si", 0.5, 0.1667, 0.4949], ["Si", 0.6667, 0.5, 0.4949], ["Si", 0.8333, 0.8333, 0.4949], ["Si", 0.6667, 1.0, 0.4949], ["Si", 0.8333, 0.3333, 0.4949], ["Si", 0.0, 0.6667, 0.4949], ["Si", 0.0, 0.1667, 0.4949], ["C", 0.1667, 0.6667, 0.481], ["C", 0.3333, 0.0, 0.481], ["C", 0.1667, 0.1667, 0.481], ["C", 0.3333, 0.5, 0.481], ["C", 0.5, 0.8333, 0.481], ["C", 0.5, 0.3333, 0.481], ["C", 0.6667, 0.6667, 0.481], ["C", 0.8333, 0.0, 0.481], ["C", 0.6667, 0.1667, 0.481], ["C", 0.8333, 0.5, 0.481], ["C", 0.0, 0.8333, 0.481], ["C", 0.0, 0.3333, 0.481], ["Si", 0.1667, 0.6667, 0.4392], ["Si", 0.3333, 0.0, 0.4392], ["Si", 0.1667, 0.1667, 0.4392], ["Si", 0.3333, 0.5, 0.4392], ["Si", 0.5, 0.8333, 0.4392], ["Si", 0.5, 0.3333, 0.4392], ["Si", 0.6667, 0.6667, 0.4392], ["Si", 0.8333, 0.0, 0.4392], ["Si", 0.6667, 0.1667, 0.4392], ["Si", 0.8333, 0.5, 0.4392], ["Si", 0.0, 0.8333, 0.4392], ["Si", 0.0, 0.3333, 0.4392], ["C", 1.0, 0.5, 0.4254], ["C", 0.1667, 0.8333, 0.4254], ["C", 0.0, 0.0, 0.4254], ["C", 0.1667, 0.3333, 0.4254], ["C", 0.3333, 0.6667, 0.4254], ["C", 0.3333, 0.1667, 0.4254], ["C", 0.5, 0.5, 0.4254], ["C", 0.6667, 0.8333, 0.4254], ["C", 0.5, 1.0, 0.4254], ["C", 0.6667, 0.3333, 0.4254], ["C", 0.8333, 0.6667, 0.4254], ["C", 0.8333, 0.1667, 0.4254], ["Si", 1.0, 0.5, 0.3835], ["Si", 0.1667, 0.8333, 0.3835], ["Si", 0.0, 0.0, 0.3835], ["Si", 0.1667, 0.3333, 0.3835], ["Si", 0.3333, 0.6667, 0.3835], ["Si", 0.3333, 0.1667, 0.3835], ["Si", 0.5, 0.5, 0.3835], ["Si", 0.6667, 0.8333, 0.3835], ["Si", 0.5, 1.0, 0.3835], ["Si", 0.6667, 0.3333, 0.3835], ["Si", 0.8333, 0.6667, 0.3835], ["Si", 0.8333, 0.1667, 0.3835], ["C", 0.1667, 0.6667, 0.3695], ["C", 0.3333, 0.0, 0.3695], ["C", 0.1667, 0.1667, 0.3695], ["C", 0.3333, 0.5, 0.3695], ["C", 0.5, 0.8333, 0.3695], ["C", 0.5, 0.3333, 0.3695], ["C", 0.6667, 0.6667, 0.3695], ["C", 0.8333, 0.0, 0.3695], ["C", 0.6667, 0.1667, 0.3695], ["C", 0.8333, 0.5, 0.3695], ["C", 0.0, 0.8333, 0.3695], ["C", 0.0, 0.3333, 0.3695], ["H", 0.1667, 0.6667, 0.3459], ["H", 0.3333, 0.0, 0.3459], ["H", 0.1667, 0.1667, 0.3459], ["H", 0.3333, 0.5, 0.3459], ["H", 0.5, 0.8333, 0.3459], ["H", 0.5, 0.3333, 0.3459], ["H", 0.6667, 0.6667, 0.3459], ["H", 0.8333, 0.0, 0.3459], ["H", 0.6667, 0.1667, 0.3459], ["H", 0.8333, 0.5, 0.3459], ["H", 0.0, 0.8333, 0.3459], ["H", 0.0, 0.3333, 0.3459], ["Si", 0.0008, 0.4974, 0.9983], ["Si", 0.1649, 0.8345, 0.0008], ["Si", 0.9972, 0.9986, 0.0004], ["Si", 0.1649, 0.3321, 0.9998], ["Si", 0.3328, 0.6664, 0.0003], ["Si", 0.3307, 0.1703, 0.9992], ["Si", 0.5018, 0.5047, 0.9999], ["Si", 0.6667, 0.8325, 0.0007], ["Si", 0.4956, 0.9982, 0.9989], ["Si", 0.6657, 0.3378, 0.9991], ["Si", 0.8358, 0.67, 0.0007], ["Si", 0.8347, 0.1698, 0.9997], ["C", 0.1661, 0.6665, 0.0131], ["C", 0.3335, 0.0034, 0.0132], ["C", 0.1648, 0.1665, 0.0138], ["C", 0.3317, 0.4996, 0.0133], ["C", 0.4993, 0.8343, 0.0135], ["C", 0.4982, 0.3354, 0.0133], ["C", 0.6674, 0.6683, 0.0148], ["C", 0.8316, 0.0011, 0.0134], ["C", 0.6647, 0.1668, 0.0119], ["C", 0.835, 0.5004, 0.0132], ["C", 0.0009, 0.8361, 0.0148], ["C", 0.9999, 0.3329, 0.0141], ["Si", 0.1661, 0.666, 0.0553], ["Si", 0.3336, 0.0011, 0.0554], ["Si", 0.1665, 0.1665, 0.0556], ["Si", 0.3327, 0.4997, 0.0555], ["Si", 0.4998, 0.8337, 0.0556], ["Si", 0.4995, 0.3337, 0.0553], ["Si", 0.6667, 0.6668, 0.0559], ["Si", 0.833, 0.0001, 0.0556], ["Si", 0.6661, 0.1665, 0.0549], ["Si", 0.8338, 0.4998, 0.0551], ["Si", 0.0002, 0.834, 0.056], ["Si", 0.9999, 0.3332, 0.0556], ["C", 0.1667, 0.5, 0.0695], ["C", 0.3333, 0.8333, 0.0695], ["C", 0.1667, 1.0, 0.0695], ["C", 0.3333, 0.3333, 0.0695], ["C", 0.5, 0.6667, 0.0695], ["C", 0.5, 0.1667, 0.0695], ["C", 0.6667, 0.5, 0.0695], ["C", 0.8333, 0.8333, 0.0695], ["C", 0.6667, 1.0, 0.0695], ["C", 0.8333, 0.3333, 0.0695], ["C", 0.0, 0.6667, 0.0695], ["C", 0.0, 0.1667, 0.0695], ["Si", 0.1667, 0.5, 0.1114], ["Si", 0.3333, 0.8333, 0.1114], ["Si", 0.1667, 1.0, 0.1114], ["Si", 0.3333, 0.3333, 0.1114], ["Si", 0.5, 0.6667, 0.1114], ["Si", 0.5, 0.1667, 0.1114], ["Si", 0.6667, 0.5, 0.1114], ["Si", 0.8333, 0.8333, 0.1114], ["Si", 0.6667, 1.0, 0.1114], ["Si", 0.8333, 0.3333, 0.1114], ["Si", 0.0, 0.6667, 0.1114], ["Si", 0.0, 0.1667, 0.1114], ["C", 0.1667, 0.6667, 0.1254], ["C", 0.3333, 0.0, 0.1254], ["C", 0.1667, 0.1667, 0.1254], ["C", 0.3333, 0.5, 0.1254], ["C", 0.5, 0.8333, 0.1254], ["C", 0.5, 0.3333, 0.1254], ["C", 0.6667, 0.6667, 0.1254], ["C", 0.8333, 0.0, 0.1254], ["C", 0.6667, 0.1667, 0.1254], ["C", 0.8333, 0.5, 0.1254], ["C", 0.0, 0.8333, 0.1254], ["C", 0.0, 0.3333, 0.1254], ["Si", 0.1667, 0.6667, 0.1671], ["Si", 0.3333, 0.0, 0.1671], ["Si", 0.1667, 0.1667, 0.1671], ["Si", 0.3333, 0.5, 0.1671], ["Si", 0.5, 0.8333, 0.1671], ["Si", 0.5, 0.3333, 0.1671], ["Si", 0.6667, 0.6667, 0.1671], ["Si", 0.8333, 0.0, 0.1671], ["Si", 0.6667, 0.1667, 0.1671], ["Si", 0.8333, 0.5, 0.1671], ["Si", 0.0, 0.8333, 0.1671], ["Si", 0.0, 0.3333, 0.1671], ["C", 1.0, 0.5, 0.1809], ["C", 0.1667, 0.8333, 0.1809], ["C", 0.0, 0.0, 0.1809], ["C", 0.1667, 0.3333, 0.1809], ["C", 0.3333, 0.6667, 0.1809], ["C", 0.3333, 0.1667, 0.1809], ["C", 0.5, 0.5, 0.1809], ["C", 0.6667, 0.8333, 0.1809], ["C", 0.5, 1.0, 0.1809], ["C", 0.6667, 0.3333, 0.1809], ["C", 0.8333, 0.6667, 0.1809], ["C", 0.8333, 0.1667, 0.1809], ["Si", 1.0, 0.5, 0.2228], ["Si", 0.1667, 0.8333, 0.2228], ["Si", 0.0, 0.0, 0.2228], ["Si", 0.1667, 0.3333, 0.2228], ["Si", 0.3333, 0.6667, 0.2228], ["Si", 0.3333, 0.1667, 0.2228], ["Si", 0.5, 0.5, 0.2228], ["Si", 0.6667, 0.8333, 0.2228], ["Si", 0.5, 1.0, 0.2228], ["Si", 0.6667, 0.3333, 0.2228], ["Si", 0.8333, 0.6667, 0.2228], ["Si", 0.8333, 0.1667, 0.2228], ["C", 0.1667, 0.6667, 0.2368], ["C", 0.3333, 0.0, 0.2368], ["C", 0.1667, 0.1667, 0.2368], ["C", 0.3333, 0.5, 0.2368], ["C", 0.5, 0.8333, 0.2368], ["C", 0.5, 0.3333, 0.2368], ["C", 0.6667, 0.6667, 0.2368], ["C", 0.8333, 0.0, 0.2368], ["C", 0.6667, 0.1667, 0.2368], ["C", 0.8333, 0.5, 0.2368], ["C", 0.0, 0.8333, 0.2368], ["C", 0.0, 0.3333, 0.2368], ["H", 0.1667, 0.6667, 0.2605], ["H", 0.3333, 0.0, 0.2605], ["H", 0.1667, 0.1667, 0.2605], ["H", 0.3333, 0.5, 0.2605], ["H", 0.5, 0.8333, 0.2605], ["H", 0.5, 0.3333, 0.2605], ["H", 0.6667, 0.6667, 0.2605], ["H", 0.8333, 0.0, 0.2605], ["H", 0.6667, 0.1667, 0.2605], ["H", 0.8333, 0.5, 0.2605], ["H", 0.0, 0.8333, 0.2605], ["H", 0.0, 0.3333, 0.2605], ["O", 0.1782, 0.8329, 0.6419], ["Al", 0.0397, 0.4413, 0.7377], ["O", 0.6816, 0.7095, 0.8506], ["O", 0.6267, 0.8895, 0.7618], ["O", 0.5755, 0.6239, 0.7925], ["O", 0.6692, 0.3523, 0.9051], ["O", 0.3077, 0.453, 0.8306], ["O", 0.6673, 0.343, 0.6447], ["O", 0.5362, 0.1587, 0.7589], ["O", 0.8483, 0.178, 0.9625], ["O", 0.6554, 0.4671, 0.7553], ["O", 0.9762, 0.3842, 0.9046], ["O", 0.8485, 0.646, 0.8076], ["Al", 0.1448, 0.139, 0.943], ["Y", 0.0833, 0.265, 0.8715], ["Al", 0.2354, 0.5632, 0.8231], ["O", 0.3954, 0.1437, 0.823], ["O", 0.6749, 0.8437, 0.6421], ["Al", 0.2108, 0.7287, 0.7749], ["O", 0.0431, 0.4069, 0.6991], ["O", 0.1528, 0.3154, 0.9629], ["Y", 0.5049, 0.1767, 0.9322], ["O", 0.9753, 0.285, 0.828], ["O", 0.4742, 0.9808, 0.6428], ["Al", 0.1769, 0.5219, 0.6709], ["Al", 0.7591, 0.8964, 0.8454], ["Al", 0.6448, 0.5154, 0.6686], ["Y", 0.4776, 0.6698, 0.8748], ["O", 0.7994, 0.6456, 0.641], ["O", 0.4352, 0.0385, 0.8912], ["O", 0.1436, 0.1632, 0.6897], ["Al", 0.7892, 0.3127, 0.8861], ["Al", 0.0266, 0.7242, 0.8184], ["O", 0.5539, 0.4137, 0.8303], ["Al", 0.4736, 0.6254, 0.7046], ["O", 0.3258, 0.8707, 0.7494], ["O", 0.1521, 0.8389, 0.7919], ["Y", 0.867, 0.6417, 0.738], ["O", 0.9408, 0.6978, 0.9114], ["Al", 0.0342, 0.0038, 0.7196], ["O", 0.3182, 0.1761, 0.962], ["Al", 0.4993, 0.7159, 0.7741], ["O", 0.2214, 0.7864, 0.9148], ["Al", 0.3353, 0.3007, 0.8252], ["O", 0.9944, 0.0047, 0.9638], ["O", 0.489, 0.7987, 0.9174], ["Y", 0.311, 0.072, 0.7764], ["Al", 0.148, 0.2407, 0.7697], ["O", 0.0056, 0.9914, 0.6406], ["Al", 0.6948, 0.843, 0.6796], ["O", 0.3604, 0.3202, 0.78], ["Al", 0.5865, 0.0384, 0.8764], ["Y", 0.4782, 0.1614, 0.6735], ["O", 0.8081, 0.9327, 0.8083], ["Al", 0.3301, 0.8275, 0.6627], ["O", 0.1448, 0.3987, 0.7597], ["O", 0.5343, 0.8163, 0.6983], ["O", 0.2648, 0.2316, 0.864], ["O", 0.3554, 0.9492, 0.6949], ["Al", 0.3603, 0.8195, 0.9394], ["O", 0.3518, 0.6762, 0.9632], ["O", 0.6599, 0.1968, 0.8545], ["O", 0.1615, 0.1065, 0.7475], ["Y", 0.5482, 0.9971, 0.7288], ["Al", 0.9599, 0.1192, 0.814], ["O", 0.3211, 0.6707, 0.6427], ["Al", 0.0007, 0.1253, 0.664], ["O", 0.8456, 0.6846, 0.9657], ["O", 0.8704, 0.1687, 0.6458], ["O", 0.4621, 0.593, 0.7432], ["O", 0.0312, 0.1825, 0.9188], ["O", 0.6461, 0.6615, 0.6904], ["Al", 0.5035, 0.4774, 0.7656], ["O", 0.1455, 0.1695, 0.8084], ["O", 0.021, 0.4967, 0.6442], ["Y", 0.0664, 0.6226, 0.8842], ["O", 0.6047, 0.901, 0.8593], ["Al", 0.812, 0.9444, 0.7692], ["O", 0.3296, 0.1876, 0.6425], ["O", 0.0684, 0.8489, 0.7116], ["O", 0.6625, 0.8301, 0.9637], ["O", 0.8209, 0.5571, 0.6917], ["Y", 0.7237, 0.5494, 0.9301], ["Al", 0.0914, 0.8304, 0.9309], ["Y", 0.8397, 0.3593, 0.6797], ["O", 0.7361, 0.327, 0.8021], ["O", 0.9257, 0.0479, 0.856], ["O", 0.1648, 0.3216, 0.6441], ["O", 0.6547, 0.3415, 0.9633], ["Al", 0.6941, 0.3256, 0.7634], ["O", 0.3205, 0.4934, 0.686], ["Al", 0.5144, 0.6762, 0.9437], ["O", 0.0944, 0.637, 0.7437], ["Y", 0.9843, 0.7934, 0.666], ["O", 0.0941, 0.7995, 0.8526], ["O", 0.5001, 0.4919, 0.6421], ["Y", 0.2428, 0.0185, 0.8697], ["Al", 0.9039, 0.3993, 0.8222], ["O", 0.2515, 0.6189, 0.8607], ["O", 0.5734, 0.6183, 0.9118], ["O", 0.8544, 0.391, 0.743], ["Al", 0.6774, 0.5988, 0.8214], ["O", 0.7253, 0.1249, 0.9035], ["O", 0.0696, 0.5703, 0.8104], ["Al", 0.5862, 0.266, 0.8288], ["O", 0.5106, 0.5277, 0.9641], ["O", 0.0096, 0.4772, 0.9628], ["Al", 0.0057, 0.3314, 0.9421], ["O", 0.2059, 0.6884, 0.6883], ["Y", 0.7999, 0.0047, 0.9312], ["Al", 0.2105, 0.8029, 0.7171], ["O", 0.8804, 0.8647, 0.7449], ["O", 0.6591, 0.1696, 0.6975], ["O", 0.9418, 0.1303, 0.7729], ["O", 0.4849, 0.3603, 0.6883], ["O", 0.8803, 0.9683, 0.6904], ["O", 0.8814, 0.4521, 0.8576], ["O", 0.3396, 0.6904, 0.7928], ["Al", 0.3149, 0.3291, 0.67], ["O", 0.1722, 0.8377, 0.9651], ["O", 0.1596, 0.0135, 0.9169], ["O", 0.4783, 0.9863, 0.9612]]}, "definitions": "The barrier for holes is the channel's valence edge less the insulator's, and that for electrons is the insulator's conduction edge less the channel's. By our own rule, the glass's valence edge passes over one filled level for every 20 anions, which in oxides usually puts it 0.2 to 0.7 eV under the highest, and with nitrogen can put it further. Its conduction edge passes over up to as many empty levels that are spread over fewer than ten atoms.", "run_times": ["r²SCAN and HSE06 on the channel's crystal (8 atoms): 8 s on 16 vCPUs (Intel Xeon).", "melt, quench and vibrations of the glass with PET-MAD, 6 runs (115 atoms): 1,015 to 2,264 s each on 4 vCPUs (AMD EPYC, Intel Xeon).", "r²SCAN relaxation of the glass in the DFT code, 6 runs (115 atoms): 102 to 998 s each on 16 vCPUs (AMD EPYC, Intel Xeon).", "levels of the glass in the DFT code, once with HSE06 and twice with dielectric-dependent PBE0, 6 runs (115 atoms): 194 to 282 s each on 16 vCPUs (AMD EPYC, Intel Xeon).", "melt and quench of the insulator on the channel with PET-MAD, 10 runs (290 atoms): 808 to 1,648 s each on 16 vCPUs (AMD EPYC, Intel Xeon).", "r²SCAN relaxation of the stack in the DFT code, 10 runs (386 atoms): 159 to 420 s each on 16 vCPUs (AMD EPYC, Intel Xeon)."]}